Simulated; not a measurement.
{"formula": "BaO2", "space_group": "I4/mmm", "property": "spin–orbit splittings at the band edges", "method": {"name": "r²SCAN with spin–orbit coupling", "program": "dft", "known_error": "In our tests on 11 semiconductors with no atom heavier than tellurium, r²SCAN's split-off energies were typically 5% under the measured ones (in Carrier and Wei, arXiv:cond-mat/0403409), while its gaps are usually too narrow, and its spin splittings have had only one test against measurement (Sakano et al., arXiv:1205.3005)."}, "notes": ["The bands, and so the gap, were made self-consistent with spin–orbit coupling, with no atom moved.", "The crystal has an inversion, which with time reversal keeps every level twofold, so no band's spins are split.", "Coordinates of k are in the reciprocal axes of the conventional cell.", "The remaining notes are on the crystal's structure and ground state.", "The gap in r²SCAN is typically 20 to 30% too narrow, by our tests."], "caution": "The crystal's structure or ground state is in some doubt; see the notes after the results.", "values": {"r²SCAN_gap_without_the_coupling_eV": 2.69, "r²SCAN_gap_with_the_coupling_eV": 2.68, "valence_top_at": "zone-boundary point k = (0, 0, 1)", "conduction_bottom_at": "zone-boundary point k = (0, 0, 1)", "valence_spin_splitting_meV": 0, "valence_spin_splitting_coefficient_α_eV_Å": 0, "conduction_spin_splitting_meV": 0, "conduction_spin_splitting_coefficient_α_eV_Å": 0}, "structure": {"cell": {"a": 3.81, "c": 6.858}, "sites": [["Ba", "2a", 0, 0, 0], ["O", "4e", 0, 0, 0.3921]], "relaxed_in": "r²SCAN", "starting_structure": "a measured one from the Crystallography Open Database"}, "ground_state": {"method": "r²SCAN", "program": "dft", "energy_above_hull_meV_per_atom": 0, "magnetic_order": "none"}, "notes_on_the_results": {"notes": ["Without the coupling, neither edge is a threefold level that lies clear of the other bands, so no split-off energy is given.", "The remaining notes are on the crystal's structure and ground state.", "Learned potentials relaxed some other structures of this formula and put them higher, and DFT didn't calculate them, so one may still be lower."]}, "run_times": {"this_property": ["r²SCAN+SOC single point with band energies (3 atoms, 200 k-points, with a search for the band edges): 16 s on 4 vCPUs (Intel Xeon)."]}}